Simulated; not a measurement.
{"formula": "Cd2Si2As3P", "space_group": "C2", "property": "refractive index and optical absorption", "method": {"name": "r²SCAN by independent particles, moved to HSE06's gap, without excitons, local fields, phonons or spin–orbit coupling", "program": "dft", "known_error": "In our tests on 54 crystals with direct gaps over 1.2 eV, it missed the refractive index measured below the gap by 3% on average, while Abbe numbers were about a quarter too high, and absorption near the edge was often only half the measured."}, "notes": ["The onsets share the error of HSE06's gap. In our tests on 150 semiconductors to which it gave 1 to 4 eV, HSE06 missed the measured gap by 0.3 eV on average, and was up to about 1 eV too narrow in ionic ones.", "The remaining notes are on the crystal's structure and ground state.", "The gap in r²SCAN is typically 20 to 30% too narrow, by our tests."], "caution": "Some of these results are doubtful; see the notes after them.", "values": {"refractive_index_at_long_wavelengths": 3.21, "electronic_permittivity": 10.3, "refractive_index_at_589_nm": 3.81, "refractive_index_at_589_nm_by_polarisation": {"along a": 3.79, "along b": 3.81, "perpendicular to the ab plane": 3.82}, "birefringence_at_long_wavelengths": 0.035, "birefringence_at_589_nm": 0.033, "abbe_number": null, "onset_of_direct_absorption_at_1_per_μm_eV": 2.0, "onset_above_band_gap_eV": 0.28, "onset_of_direct_absorption_at_10_per_μm_eV": 2.63, "direct_absorption_at_589_nm_per_μm": 1.7, "efficiency_of_an_ideal_solar_cell_0.5_μm_thick_by_direct_absorption_percent": 21.3}, "structure": {"cell": {"a": 12.241, "b": 5.881, "c": 5.842, "beta": 117.92}, "sites": [["Cd", "4c", 0.1211, 0, 0.8629], ["Si", "4c", 0.123, 0.5133, 0.3782], ["As", "2a", 0, 0.3008, 0], ["As", "4c", 0.2497, 0.7608, 0.2889], ["P", "2b", 0, 0.7117, 0.5]], "relaxed_in": "r²SCAN", "starting_structure": "a calculated one from the Open Quantum Materials Database"}, "ground_state": {"method": "r²SCAN", "program": "dft", "energy_above_hull_meV_per_atom": 3, "magnetic_order": "none"}, "notes_on_the_results": {"notes": ["Every transition is moved up by 0.35 eV, which makes the least direct gap 1.73 eV, as in HSE06. That is also its band gap.", "The transition across r²SCAN's least direct gap, at Γ, is allowed: its Kane energy 2|p|²/m is 3.6 eV, as a mean over polarisations. Another strong transition lies only 0.11 eV higher, and isn't counted.", "Some polarisation reaches 1 per μm at 1.80 eV, and at 2.11 eV all of them do, a spread of 0.31 eV.", "Up to 9 eV, the mean ε₂, smoothed, has peaks of 15 at 3.3 eV and 18 at 4.0 eV.", "Light of 589 nm lies above the direct gap, so the index there is the real part of a complex one, which we haven't tested and which can change fast with the wavelength. The mean index rises by 0.7101 from 656 to 486 nm, for an Abbe number of 4.0, which doesn't count, since the crystal absorbs at or near those wavelengths.", "Sunlight (AM1.5G) offers 21.8 mA/cm² above the band gap of 1.73 eV, of which a film 500 nm thick on a mirror, with no reflection at its front, absorbs 16.3. With only the radiative loss of a perfect absorber with that gap, a film's efficiency would be 21.3%."]}, "run_times": {"this_property": ["HSE06 single point with band energies (8 atoms, 75 k-points, bands at 5 k-points): 76 s on 16 vCPUs (Intel Xeon).", "r²SCAN single point with independent-particle optics, 2 runs (8 atoms, 96 k-points): 12 s (1 k-point for the optics, 13 empty bands) and 3.7 min (35 empty bands) on 4 vCPUs (AMD EPYC).", "Together these used 36 vCPU-minutes."]}}